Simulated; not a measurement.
{"formula": "La2AuInTe5", "space_group": "Cmc2_1", "property": "relaxed structure and formation energy", "method": {"name": "r²SCAN+rVV10", "program": "dft"}, "notes": ["A learned potential took the relaxation's first steps, and DFT finished it. No distortion of lower symmetry was looked for, except any that an order of spins or orbitals brings, so the crystal may be unstable against one.", "The values with spin–orbit coupling rest on a further run, with no atom moved. All the others leave it out.", "The hull is built from a list of measured and predicted phases of these elements, in the same method. Most of those were relaxed by a learned potential and then loosely by DFT, which in a few left the potential's cell as it was.", "In our tests the cohesive energies of 22 transition metals missed by 0.4 eV per atom on average, and a compound carries its elements' errors in proportion.", "A label such as La1 counts that element's sites, in the structure's order.", "Our list of phases has no other structure of this formula, so none was compared.", "Without spin–orbit coupling, a narrow gap in r²SCAN+rVV10 of a compound of Sb, Te, Hg or Tl can be too wide as well as too narrow.", "With spin–orbit coupling a gap in r²SCAN+rVV10 is usually too narrow, so it needn't be nearer the real one than the gap without."], "caution": "Some of these results are doubtful; see the notes after them.", "values": {"formation_energy_eV_per_atom": -1.133, "energy_above_hull_meV_per_atom": 61, "cohesive_energy_eV_per_atom": 4.18, "band_gap_eV": 0.58, "gap_is_direct": false, "least_direct_gap_eV": 0.6, "density_g_per_cm3": 7.09, "volume_Å3_per_atom": 31.96, "magnetic_order": "none", "formation_energy_with_spin_orbit_eV_per_atom": -1.127, "band_gap_with_spin_orbit_eV": 0.42, "least_direct_gap_with_spin_orbit_eV": 0.42, "dimensions_of_bonding": 3, "is_polar": true, "nearest_neighbours_Å": {"Au–Te": 2.66, "In–Te": 2.81, "La–Te": 3.28}, "neighbours": {"La1": "8 Te at 3.33 to 3.78 Å and 2 Au at 3.37 Å", "La2": "8 Te at 3.28 to 3.49 Å", "Au": "4 Te (1 at 2.66, 2 at 2.68 and 1 at 2.99 Å) and 2 La at 3.37 Å [AuTe₄, with angles of 90, 111, 114 and 121°]", "In": "5 Te at 2.81 to 3.06 Å [distorted InTe₅ trigonal bipyramid]", "Te1": "2 In at 2.82 Å (106° apart) and 2 La at 3.33 and 3.41 Å", "Te2": "1 In at 2.81 Å, 1 Au at 2.99 Å (In–Te–Au 146°) and 3 La (2 at 3.38 and 1 at 3.49 Å)", "Te3": "2 Au at 2.68 Å (114° apart), 1 In at 3.06 Å and 3 La (2 at 3.28 and 1 at 3.78 Å)", "Te4": "1 Au at 2.66 Å and 4 La at 3.35 Å", "Te5": "1 In at 2.90 Å and 4 La (2 at 3.40 and 2 at 3.46 Å)"}, "lowest_mixture_of_other_formulas": [{"formula": "LaTe2", "space_group": "P4bm", "share_of_atoms": 0.667, "formation_energy_eV_per_atom": -1.642, "structure_is_from": "the Materials Project"}, {"formula": "In7Te10", "space_group": "R32", "share_of_atoms": 0.189, "formation_energy_eV_per_atom": -0.424, "structure_is_from": "the Materials Project"}, {"formula": "Au10In3", "space_group": "P6_3/m", "share_of_atoms": 0.144, "formation_energy_eV_per_atom": -0.137, "structure_is_from": "the Materials Project"}], "energy_above_that_mixture_meV_per_atom": 61}, "structure": {"cell": {"a": 4.493, "b": 19.534, "c": 13.108}, "sites": [["La", "4a", 0, 0.1186, 0], ["La", "4a", 0, 0.126, 0.379], ["Au", "4a", 0, 0.2608, 0.5666], ["In", "4a", 0, 0.4139, 0.2102], ["Te", "4a", 0, 0.0374, 0.6028], ["Te", "4a", 0, 0.3032, 0.3471], ["Te", "4a", 0, 0.3105, 0.0343], ["Te", "4a", 0, 0.3691, 0.6892], ["Te", "4a", 0, 0.4958, 0.3944]], "relaxed_in": "r²SCAN+rVV10", "before_relaxation": {"source": "a calculated one from the Alexandria database", "space_group": "Cmc2_1", "cell": {"a": 4.521, "b": 19.689, "c": 13.27}, "sites": [["La", "4a", 0, 0.1175, 0], ["La", "4a", 0, 0.1283, 0.3782], ["Au", "4a", 0, 0.2633, 0.5641], ["In", "4a", 0, 0.4161, 0.2096], ["Te", "4a", 0, 0.0383, 0.597], ["Te", "4a", 0, 0.3057, 0.3485], ["Te", "4a", 0, 0.3105, 0.0336], ["Te", "4a", 0, 0.3711, 0.6886], ["Te", "4a", 0, 0.4978, 0.3941]]}}, "notes_on_the_results": {"notes": ["With a gap as narrow as this crystal's, r²SCAN+rVV10 can put the wrong valley lowest, as it does in Ge.", "Through its 8 Te, La1 shares faces with 3 La and 2 Au, edges with 3 La and 2 In, and corners with 4 La and 3 In. Through its 8 Te, La2 shares faces with 3 La and 1 Au, edges with 3 La and 2 In, and corners with 4 La, 4 Au and 3 In. Through its 4 Te, Au shares faces with 3 La, and corners with 4 La, 2 Au (Au–Te–Au 114°) and 3 In. Through its 5 Te, In shares edges with 4 La, and corners with 6 La, 3 Au and 2 In (In–Te–In 106°).", "The formation energy is relative to double hcp La, fcc Au, fcc In and trigonal Te.", "No moments survive from a start with parallel spins.", "The band gap is indirect, from a point near k = (0.08, 0, 0) to Γ. At their nearest, the two edges' k-points lie 0.11 Å⁻¹ apart. The least direct gap lies at Γ. Here k is in the reciprocal axes of the conventional cell.", "Spin–orbit coupling changes the gap by at most a third, and on average narrows the direct gaps by under a third of the least one, so the bands are taken not to be inverted by it. Its band edges weren't searched for again with spin–orbit coupling, so its gap with that may be too wide."], "on_the_method": {"known_error": "On compounds with a large volume per atom in our tests, it missed measured formation enthalpies by 0.06 eV per atom and volumes by 1.7% on average. Its competing phases and elements may have used any of our builds. Put on one zero, their energies agreed within 0.13 meV per atom in nine of ten, but about one magnetic run in fifty ended in another state."}}, "run_times": {"relaxation_and_ground_state": ["The learned potential PET-MAD, first guess at the structure, which DFT may not use (18 atoms): 8 s on 4 vCPUs (AMD EPYC).", "r²SCAN+rVV10 single point, 2 runs (18 atoms): 27 s (24 k-points) and 48 s (20 k-points, spin-polarised) on 4 vCPUs (AMD EPYC).", "r²SCAN+rVV10 single point (18 atoms, 80 k-points): 22 s on 16 vCPUs (AMD EPYC).", "r²SCAN+rVV10 relaxation (18 atoms, 40 k-points, 6 steps): 33 s on 16 vCPUs (AMD EPYC).", "r²SCAN+rVV10 single point with band energies, 4 runs (18 atoms, 80 k-points): from 23 s (bands at 4 k-points) to 39 s (bands at 50 k-points) on 16 vCPUs (AMD EPYC), summing to 1.8 min.", "r²SCAN+rVV10+SOC single point with band energies (18 atoms, 24 k-points, bands at 11 k-points): 69 s on 16 vCPUs (AMD EPYC).", "Together these used 67 vCPU-minutes."]}}